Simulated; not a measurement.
{"formula": "MnHfF6", "space_group": "R-3", "property": "effective masses", "method": {"name": "r²SCAN+U without spin–orbit coupling or phonons, as the bare bands' conductivity masses, averaged over each edge's carriers at 300 K", "program": "The DFT code and BoltzTraP2 26.3.1"}, "notes": ["A carrier's mass is the harmonic mean over directions.", "The distance to the next band is the least at one k-point, among the states within 0.1 eV of the edge.", "The moments are held in their order, which a real crystal may have lost at 300 K. Another order, even of nearly the same energy, can halve or double a heavy mass.", "Values are capped at 50 mₑ. A heavier mass is only rough, and the interpolation's noise can make it far too light.", "These masses can depend strongly on the U, and with the same U two codes differed by a quarter in one of our tests. Real carriers in such a crystal may hop as small polarons, which are left out.", "The remaining notes are on the crystal's structure and ground state.", "In our tests on five chlorides and bromides, the gap in r²SCAN with a U was up to 1.5 eV too narrow. We have tested no fluoride, whose gap may be several eV too narrow.", "r²SCAN+U can choose the wrong magnetic order, or give one to a crystal that really has none."], "caution": "Some of these results are doubtful; see the notes after them.", "values": {"electron_mass_mₑ": 0.63, "electron_density_of_states_mass_mₑ": 0.62, "effective_density_of_conduction_states_at_300_K_per_cm3": 1.2e+19, "distance_to_the_next_conduction_band_of_its_spin_eV": 0.28, "hole_mass_mₑ": "over 50", "hole_masses_by_direction_mₑ": {"in the ab plane": 39, "along c": "over 50"}, "hole_density_of_states_mass_mₑ": 31, "effective_density_of_valence_states_at_300_K_per_cm3": 4.2e+21, "distance_to_the_next_valence_band_of_its_spin_eV": 0.0}, "structure": {"cell": {"a": 5.602, "c": 14.299}, "sites": [["Mn", "3a", 0, 0, 0], ["Hf", "3b", 0, 0, 0.5], ["F", "18f", 0.0091, 0.4255, 0.2476]], "relaxed_in": "r²SCAN+U (U = 1.7 eV on Mn)", "starting_structure": "a guess, made by putting other elements into a structure that a learned potential had relaxed, and scaling its cell"}, "ground_state": {"method": "r²SCAN+U", "program": "dft", "energy_above_hull_meV_per_atom": 0, "magnetic_order": "antiferromagnetic"}, "notes_on_the_results": {"notes": ["Holes: 39.3 mₑ in the ab plane and 1000 along c, with a harmonic mean of 58. Their density-of-states mass, with all bands and valleys, is 30.5 mₑ. At the edge's own wavevector, the next band of its spin lies 0.07 eV lower. Among the states within 0.1 eV of the edge, that vertical distance falls to zero.", "The magnetic cell is twice as large as the crystal's primitive cell. That folds the bands, so the next band can be the same one, brought from another wavevector."], "on_the_method": {"known_error": "We have no test on magnets or on bands as narrow as its holes', whose masses depend strongly on the functional and the U, and whose real carriers often hop as small polarons."}}, "run_times": {"this_property": ["r²SCAN+U single point with band energies, 5 runs (16 atoms, 196 k-points, spin-polarised): from 16 s (bands at 42 k-points) to 61 s (bands at 320 k-points) on 16 vCPUs (AMD EPYC), summing to 2.6 min.", "BoltzTraP2, band interpolation and Boltzmann transport (16 atoms, 12 bands, 173 irreducible k-points): 8 s on 4 vCPUs (AMD EPYC).", "Together these used 42 vCPU-minutes."]}}